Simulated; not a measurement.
{"formula": "MgCd3O4", "space_group": "P-43m", "property": "point defect", "of": {"defect": "interstitial Cd"}, "method": {"name": "r²SCAN supercell at one k-point, searched from several starting structures in PBEsol, relaxed in VASP, given its energies by single points in our DFT code, corrected for its size, and set against HSE06's band edges", "program": "VASP 6.6.1 for the supercells' structures, with our DFT code for their energies, our DFT code for the band edges and the permittivity, and pydefect 0.10.1 for the correction", "known_error": "This sort of defect wasn't checked systematically, but donors' levels deeper than 0.1 eV were 0.4 eV from measured ones on average, and anion vacancies' 0.6 eV; formation energies were 0.5 eV off for Schottky and Frenkel pairs, nearly all in halides, and a like calculation of neutral oxygen vacancies was 0.8 eV off. All those tests but the oxygen vacancies' had VASP's energies for the supercells, and not our DFT code's. The cells weren't relaxed again in our DFT code, which would usually change the energies only slightly."}, "notes": ["Charges from +2 to 0 were calculated, in a supercell of 64 atoms whose images lie 9.9 Å apart. There, at one mean-value k-point, away from Γ, VASP relaxed nine defect structures with PBEsol, and then, with r²SCAN, the best at each charge that the defect held. A relaxation stops, often at its first step in the second functional, once it is predicted to gain under 4 meV more in the first or 8 meV in the second, and that gain is counted. One that runs out of steps may have up to 50 meV left. The size correction (after Kumagai and Oba) uses a static permittivity of 9.4.", "Only its likeliest places were calculated, so a lower one may have been missed. Only the nearest neighbours are listed, so longer bonds may be left out.", "The remaining notes are on the crystal's structure and ground state.", "The gap of an oxide of Zn, Cd, In or tetravalent Sn in r²SCAN is often half the real one."], "caution": "Some of these results are doubtful; see the notes after them.", "structure": {"cell": {"a": 4.938}, "sites": [["Mg", "1a", 0, 0, 0], ["Cd", "3c", 0, 0.5, 0.5], ["O", "4e", 0.2315, 0.2315, 0.2315]], "relaxed_in": "r²SCAN", "starting_structure": "a calculated one from the Alexandria database"}, "values": {"host_band_gap_eV": 1.83, "stable_charges": [2, 1, 0], "further_charges_may_be_stable": true, "transition_levels": [{"charges": "+2/+1", "above_valence_band_eV": 1.71, "below_conduction_band_eV": 0.12, "kind": "shallow donor"}, {"charges": "+1/0", "above_valence_band_eV": 1.8, "below_conduction_band_eV": 0.03, "kind": "shallow donor"}], "formation_energy_with_fermi_level_at_valence_band_top_eV": {"+2": -2.56, "+1": -0.85, "0": 0.95}, "formation_energy_with_fermi_level_in_mid_gap_eV": -0.73, "growth_for_these_energies": {"favours_the_defect": "most", "chemical_potentials_from_elements_at_0_K_eV": {"Cd": 0.0}, "in_equilibrium_with": ["the phases into which the crystal would decompose, in its place", "elemental Cd"]}, "opposite_growth": {"chemical_potentials_from_elements_at_0_K_eV": {"Cd": -1.41}, "in_equilibrium_with": ["the phases into which the crystal would decompose, in its place", "O₂ gas at 1000 K and 1 bar", "solid CdO from the Materials Project"], "adds_to_formation_energy_eV": 1.41}}, "ground_state": {"method": "r²SCAN", "program": "our DFT code", "energy_above_hull_meV_per_atom": 110, "magnetic_order": "none"}, "notes_on_the_results": {"notes": ["Aligned by the mean electrostatic potential, HSE06's valence-band top lies 0.70 eV below r²SCAN's, and its conduction-band bottom 0.27 eV above r²SCAN's, whose gap is 0.85 eV with the supercell's settings. Unless it is said below, a deep level stays put while those edges move, so its depth changes by that edge's shift.", "The formation energies and levels are from single points in our DFT code with r²SCAN, at the same k-point, on the structures that VASP relaxed: the perfect cell's and the defect's at a charge of +2. The elements' energies are our DFT code's too, as the chemical potentials are. The structures, the spins, the orbitals that decide which states count and the band masses are VASP's. So are r²SCAN's own gap and band edges above.", "The level (+2/+1) is shallow: no deeper state of its electron was found by a search that began in PBEsol, and a hydrogen-like model with a calculated band mass of 0.19 free-electron masses binds it by roughly 0.12 eV. The level (+1/0) is shallow: no deeper state of its electron was found by a search that began in PBEsol, and a hydrogen-like model with a calculated band mass of 0.19 free-electron masses binds it by roughly 0.029 eV.", "At a charge of +2, it has 4 O at 2.12 to 2.35 Å, and one Mg atom has moved 2.4 Å away from it.", "These energies put the crystal 110 meV per atom above its competing phases of other formulas, so it is taken as level with them, which narrows the chemical potentials' range or fixes them.", "No run was made at a negative charge, since the search stops where PBEsol shows no level of the defect's own for more electrons, so such a state isn't ruled out. At a charge of +2, two of the structures began with this Cd exchanged with a nearby Mg. Low-lying results were relaxed at neighbouring charges too. The promising ones were relaxed with r²SCAN too, and were to count only where they lay over 0.05 eV below the best other structure. In VASP's runs with r²SCAN, those led to a lower structure than the rest of the search did, by 0.69 eV at +2. At +2 this Cd has taken the place of one Mg, and lies 0.36 Å from that site. So the defect is there really Cd on Mg's site, with an interstitial Mg 2.78 Å away. At +2 that Mg has 4 O at 1.94 Å. No barrier between the forms was calculated, so a higher one may persist, with other levels. With a shallow or a trapped carrier, the defect keeps the form that it has at the charge which binds that carrier. The distortions that might trap a carrier at +2 were sought only on the Cd and the atoms nearest it, which needn't include the displaced Mg. Once this Cd has the site of one Mg, and that atom lies about 3.8 Å away or more, the two are taken as separate defects, and aren't counted here. Those may together cost less.", "Where this defect's charge is +2, an atom has left its site, or a carrier lies some way off, so the defect has no clear centre. The size correction's point charge is then put at whichever of several places, among the defect's parts, makes the correction largest. One point charge describes so extended a defect only roughly, so that energy and its levels are less sure.", "O₂ is taken as no richer than at 1000 K and 1 bar, and all else is at 0 K. With the Fermi level less than 1.28 eV above the valence-band top its energy is below zero, so it would form until it had pushed the Fermi level back. No growth is in equilibrium with so unstable a crystal. Its own atoms' chemical potentials are on average 0.11 eV higher than those that are used, and one element's may be many times that, which would shift the formation energies, but not the levels.", "The remaining notes are on the crystal's structure and ground state.", "Another structure of this formula, one built by analogy with a form of CaCd₃O₄, in space group Cmmm, lies 49 meV per atom below the crystal."]}, "run_times": {"this_property": ["Our DFT code, r²SCAN single point, 3 runs: from 4 s (8 atoms, 5×5×5 k-mesh) to 84 s (64 atoms, 1 k-point) on 4 vCPUs, summing to 2.3 min.", "Our DFT code, HSE06 single point (8 atoms, 128 k-points): 15 s on 16 vCPUs (AMD EPYC).", "Our DFT code, HSE06 single point with band energies (8 atoms, 128 k-points, bands at 1 k-point): 24 s on 16 vCPUs (AMD EPYC).", "Our DFT code, r²SCAN single point with band energies (8 atoms, 256 k-points, bands at 4 k-points): 8 s on 4 vCPUs (AMD EPYC).", "Our DFT code, r²SCAN DFPT Γ-point phonons, permittivity and Born charges with their ground state (8 atoms, 256 k-points, further k-points of its own for the field's response): 47 s on 16 vCPUs (AMD EPYC).", "pydefect, finite-size charge corrections, 9 runs: 2 to 4 s each on 4 vCPUs, summing to 26 s.", "Its runs, timed or not, include those on the perfect crystal, and any on an element, but not those behind its hull of competing phases."]}}